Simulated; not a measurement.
{"step": "Si2H6* → SiH3SiH2* + H*", "covered_by": "Cl*, 14 in the cell, or 8.9 a nm²", "face": "IrSi(011)", "about": "Part of a network of reactions for the thermal atomic layer deposition of IrSi on itself. The slab was cut from the crystal at rev-vdW-DF2's lattice (a = 5.556, b = 3.295, c = 6.265 Å), and is 7.4 Å thick, with its lowest 50% of atoms held and Si outermost. In rev-vdW-DF2 it had the lowest surface energy, by only 1 to 3%, of 38 endings of 9 low-index faces that aren't polar, each in its smallest cell, at chemical potentials midway between those of the film's equilibria with its two neighbouring solids. In rev-vdW-DF2's tests of this slab with Cl, CO and an adatom, a finer k-mesh than the energies' moved an energy of adsorption by up to 0.03 eV (1.6%), and more held layers by 0.07 eV (4.1%), where the percentages are of those energies' mean size.", "method": "Plane-wave PAW DFT in our DFT code. rev-vdW-DF2 made the structures and vibrations, from starts that learned potentials proposed, and r²SCAN+rVV10, optB88-vdW and RPBE are single points on those structures. optB88-vdW is close kin to rev-vdW-DF2, so their agreement shows little. RPBE has no dispersion, so it binds large fragments too weakly, to the slab and to each other. A star marks what is adsorbed. Energies are electronic, with no zero-point energy unless they say so. PET-MAD ran with D3 dispersion. The slab is Ir48Si48, with its lowest 48 atoms held, in a cell of 1.57 nm² by 25 Å, with a dipole correction. Its k-mesh is 2×2 shifted for structures and 2×2 shifted for energies, which are extrapolated from a Gaussian smearing of 0.2 eV. Each energy had a search for lower electronic states. rev-vdW-DF2's also tested for a magnet, and the other methods have spin only where it found one. In a bond or a structure the slab's atoms are marked (s) and the layer's (l), and z is from the slab's highest atom under the layer alone. Atoms count as bonded within 1.22 times the sum of their covalent radii plus 0.1 Å, and hollows of different stacking aren't told apart. Wavenumbers are with the slab held still, so by the reduced mass the stretch of a bond to one of its atoms is too low, by up to about half where that atom is much the lighter. The layer is held still too, so the stretch of a heavy atom's bond to one of its light atoms can be several times too low. The layer's copies are spectators, and whatever the equation names is added to them. Every structure has that same count, which stay whole on the slab but are arranged anew, and its energy is taken against the layer alone, as its own search arranged it, which needn't be the lowest way. What is added can squeeze the spectators into the rest of a small cell, which can cost more than on a wide face at this coverage. Only a metal atom that is added, bare or in a complex, may bond to spectators, and not if one of its ligands is their like. Any other bond to one counts as another species, and so as another step. Whether such a layer would form, or last at a process's temperature, isn't tested here. Each reactant and product is at its lowest found, in a cell of its own with the whole layer. But Si2H6* was sought by landing the free molecule, so a lower form may lie behind a barrier. A path may pass through such a form, and the values still count from the given one.", "the_layer_alone_in_rev-vdW-DF2": {"copies_by_their_bonds": {"Cl to 1 Si": 8, "Cl to 2 Ir": 6}}, "search": "The learned potential PET-MAD began 18 scans and 40 guesses with the bonds half made, tried tops in 64 further arrangements of the spectators, and refined the lowest. DFT tried 2 of its lowest paths, and a lower one may exist. Moves between sites, of the spectators too, are taken to be faster than the step.", "known_errors": ["Against 15 barriers of small molecules on Ru, Rh, Ir and NiAl, derived from measurements (three are those of functionals that match molecular beams, one of them RPBE), the mean absolute error was 0.41 eV (46% of the mean size) in rev-vdW-DF2, 0.50 (55%) in r²SCAN+rVV10, 0.35 (39%) in optB88-vdW and 0.16 (18%) in RPBE. On average rev-vdW-DF2 put the 7 from the gas 0.56 eV (77%) too low, the 5 splittings on the surface 0.29 eV (31%) too low and the 3 recombinations 0.28 eV (22%) too high. In rev-vdW-DF2, 29 differences between them of over 0.2 eV (0.87 on average) were 58% off, and 86% had the right sign. So rev-vdW-DF2 missed our pass mark (0.2 eV and 25%, with differences under 50% off and 85% right in sign). RPBE met it. Trends between faces are barely tested. No measured case had a halogen, a precursor or a large ligand, or was on Mo or a silicide.", "That check is of clean faces. Among spectators only two values were checked, water's binding among O on Ru and CO's barrier to burning among O on Rh (with 0.44 of a layer, against the measured 0.5), and the mean absolute error was 0.18 eV (20% of the mean size) in rev-vdW-DF2, 0.33 (37%) in r²SCAN+rVV10, 0.18 (21%) in optB88-vdW and 0.27 (30%) in RPBE. These are too few for a pass.", "A lower arrangement may exist. A fragment that is no step's reactant has seldom had such a start.", "Of 161 random states and tops on covered faces, a search twice as long from another seed found one lower by over 0.1 eV for 29 (18%), by 1.12 eV at most, and only a higher one for 25. It found one for 1 of the 2 that had none.", "In 14 random cases with no spin in the narrower cells, VASP's r²SCAN+rVV10 gave the saddles' heights over their two ends within 0.008 eV of this program's on average (1.0% of their mean size), and 0.04 eV at worst."], "outcome": "The top is a saddle that was converged on DFT's forces, with a negative curvature along its mode. DFT relaxations from its two sides gave the structures before and after it. Those could stop at 0.05 eV/Å, so either may be a shelf and no true minimum.", "top_above_the_reactants_eV": {"covered": {"rev-vdW-DF2": 0.64, "r²SCAN+rVV10": 0.65, "optB88-vdW": 0.75, "RPBE": 1.84, "range": "1.20 eV, 124% of their mean size (0.11 eV without RPBE)"}, "clean": {"r²SCAN+rVV10": 0.14, "optB88-vdW": 0.3, "RPBE": 0.34}}, "top_above_the_free_molecule_eV": {"covered": {"rev-vdW-DF2": 0.33, "r²SCAN+rVV10": 0.35, "optB88-vdW": 0.32, "RPBE": 2.01, "range": "1.69 eV, 225% of their mean size (0.03 eV without RPBE)", "signs": "agree"}, "clean": {"r²SCAN+rVV10": -0.39, "optB88-vdW": -0.16, "RPBE": 0.64}}, "top_above_the_products_eV": {"covered": {"rev-vdW-DF2": 2.23, "r²SCAN+rVV10": 2.73, "optB88-vdW": 1.88, "RPBE": 2.3, "range": "0.85 eV, 37% of their mean size (0.85 eV without RPBE)"}}, "reaction_energy_eV": {"covered": {"rev-vdW-DF2": -1.59, "r²SCAN+rVV10": -2.08, "optB88-vdW": -1.12, "RPBE": -0.47, "range": "1.61 eV, 122% of their mean size (0.96 eV without RPBE)", "signs": "agree"}}, "rise_of_the_top_from_the_clean_face_eV": {"r²SCAN+rVV10": 0.74, "optB88-vdW": 0.48, "RPBE": 1.37, "signs": "agree"}, "rates": {"about": "By transition-state theory, at kT/h over the highest in free energy of the top and the two sides, with no tunnelling, diffusion or count of equivalent paths. Where two fragments meet, a constant is per site, and is to be multiplied by both coverages. The adsorbate's atoms vibrate harmonically on a rigid slab, with imaginary modes and those under 50 cm⁻¹ raised to that, which understates the entropy of what is loosely bound. They leave out the layer's own vibrations and the entropy of its arrangements.", "°C": [200, 300, 400], "forward": {"rev-vdW-DF2_zero_point_change_to_the_top_eV": 0.01, "rev-vdW-DF2_prefactor_over_the_top_at_300_°C_per_s": "1.1e+10", "log10_rate_constant_per_s": {"rev-vdW-DF2": [3.2, 4.3, 5.1], "r²SCAN+rVV10": [3.1, 4.3, 5.1], "optB88-vdW": [2.0, 3.3, 4.3], "RPBE": [-9.6, -6.2, -3.8], "range": [12.8, 10.5, 8.9], "range_without_RPBE": [1.2, 1.0, 0.8]}}, "backward": {"rev-vdW-DF2_zero_point_change_to_the_top_eV": -0.01, "rev-vdW-DF2_prefactor_over_the_top_at_300_°C_per_s": "4.9e+12", "log10_rate_constant_per_s": {"rev-vdW-DF2": [-11.0, -6.8, -3.9], "r²SCAN+rVV10": [-16.3, -11.2, -7.6], "optB88-vdW": [-7.2, -3.7, -1.3], "RPBE": [-11.7, -7.5, -4.5], "range": [9.1, 7.5, 6.3], "range_without_RPBE": [9.1, 7.5, 6.3]}}, "from_the_gas": {"about": "Of an ideal gas that is trapped at every collision, and then either leaves or takes this step, on 15 sites a nm². It assumes a free way to where the path begins, which may be a ready hole in the layer, so the real chance may be orders of magnitude lower.", "collisions_per_site_and_s_at_10_Pa": [10000.0, 9300.0, 8600.0], "log10_chance_per_collision_if_the_way_in_is_free": {"rev-vdW-DF2": [-8.9, -8.1, -7.5], "r²SCAN+rVV10": [-9.1, -8.3, -7.7], "optB88-vdW": [-8.7, -8.0, -7.4], "RPBE": [-26.7, -22.9, -20.1], "range": [18.0, 14.9, 12.7], "range_without_RPBE": [0.4, 0.3, 0.3]}}}, "in_rev-vdW-DF2": {"apart": {"Si2H6*": "it lies clear of the slab", "H*": "H to 1 Ir", "SiH3SiH2*": "Si to 2 Ir; H to 1 Ir"}, "along_the_path": {"before": {"eV_against_the_top_on_the_structures_mesh": -0.16, "parting_Si1–H3_Å": 1.5, "bonded": "H to 1 Si"}, "top": {"eV_against_the_top_on_the_structures_mesh": 0.0, "parting_Si1–H3_Å": 1.63, "bonded": "Si to 1 Ir; H to 1 Ir; H to 1 Si"}, "after": {"eV_against_the_top_on_the_structures_mesh": -0.31, "parting_Si1–H3_Å": 2.2, "bonded": "Si to 1 Ir; H to 2 Ir; H to 1 Si"}}, "at_the_top": {"bonds_to_the_slab_Å": {"Si1–Ir(s)": [2.94], "H3–Ir(s)": [1.77], "H8–Si(s)": [1.78]}, "own_bonds_Å": {"Si1–H2": 1.48, "Si1–H3": 1.63, "Si1–H4": 1.48, "Si1–Si5": 2.34, "Si5–H6": 1.49, "Si5–H7": 1.49, "Si5–H8": 1.57}, "bader_charge_e": 0.16, "bader_charges_e": {"Si1": 1.93, "H2": -0.61, "H3": -0.48, "H4": -0.61, "Si5": 1.81, "H6": -0.61, "H7": -0.61, "H8": -0.66}, "work_function_eV": {"the_layer_alone": 5.97, "with_it": 5.46}, "wavenumbers_cm-1": "72i 101 112 165 189 273 325 423 436 533 565 643 689 790 884 911 970 1129 1591 1734 2174 2204 2213 2234", "to_the_nearest_spectators_Å": ["H4–Cl(l) 2.55", "H8–Cl(l) 2.88", "H2–Cl(l) 3.06"], "structure_Å": "Si1 0.00 0.00 2.26; H2 0.95 1.01 2.77; H3 0.44 -0.31 0.72; H4 0.35 -1.33 2.81; Si5 -2.25 0.24 2.86; H6 -2.71 1.51 3.46; H7 -2.78 -0.94 3.61; H8 -3.03 0.13 1.50; Ir(s) -0.31 0.58 -0.61; Si(s) -2.64 0.18 -0.24; Cl(l) 2.18 -2.90 1.96; Cl(l) -5.87 -0.01 1.02; Cl(l) 2.57 2.93 1.02"}}, "notes": ["Si2H6* is bound differently on the clean face (H to 1 Ir), so the two faces' values are of unlike states.", "In RPBE the reactant lies above the free molecule at this structure, so barriers and rates from that state mean little there."], "doubts": ["Some of these results are doubtful; see the notes after them."], "notes_on_the_results": {"doubts": ["In rev-vdW-DF2 3 of 5 starts of Si2H6* on the clean face didn't stay as they were. The lowest of those became SiH2SiH2* + 2 H*, 1.15 eV below the given state, which may be short-lived.", "On PET-MAD 13 of 40 starts of Si2H6* on the clean face broke up, so it may split as it lands. Its state is only the lowest that stayed whole."]}, "run_times": ["a search for a fragment's layers with the learned potential PET-MAD (120 atoms): 4,595 s on 16 vCPUs (AMD EPYC).", "anneals by molecular dynamics, and relaxations with a learned potential, and not DFT (110 atoms): 106 s on one shared H100.", "relaxations with a learned potential, and not DFT (110 atoms): 1 s on one shared H100.", "rev-vdW-DF2 relaxation of a slab in our DFT code, 5 runs (110 atoms): 137 to 570 s each on 16 vCPUs (AMD EPYC, Intel Xeon).", "rev-vdW-DF2 single point on a slab in our DFT code, with a search for lower electronic states, 4 runs (110 to 118 atoms): 48 to 576 s each on 16 vCPUs (AMD EPYC, Intel Xeon).", "a search for a fragment's poses with the learned potential PET-MAD (104 atoms): 330 s on 16 vCPUs (Intel Xeon).", "a search for a step's saddles with the learned potential PET-MAD, 2 runs (104 to 118 atoms): 2,732 to 3,603 s each on 16 vCPUs (AMD EPYC, Intel Xeon).", "a search for a fragment's poses among spectators with the learned potential PET-MAD (118 atoms): 451 s on 16 vCPUs (AMD EPYC).", "rev-vdW-DF2 search for a saddle and its ends in our DFT code, with the learned potential PET-MAD choosing the steps (118 atoms): 1,417 s on 16 vCPUs (Intel Xeon).", "r²SCAN+rVV10 single point on a slab in our DFT code, with a search for lower electronic states, 2 runs (110 to 118 atoms): 264 to 424 s each on 16 vCPUs (Intel Xeon).", "optB88-vdW single point on a slab in our DFT code, with a search for lower electronic states, 2 runs (110 to 118 atoms): 37 to 41 s each on 16 vCPUs (AMD EPYC).", "RPBE single point on a slab in our DFT code, with a search for lower electronic states, 2 runs (110 to 118 atoms): 31 to 67 s each on 16 vCPUs (AMD EPYC, Intel Xeon).", "rev-vdW-DF2 force constants of an adsorbate by finite differences in our DFT code, 2 runs (118 atoms): 895 to 1,075 s each on 16 vCPUs (Intel Xeon)."]}